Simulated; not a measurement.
{"formula": "YPd2Ga", "space_group": "Pnma", "property": "Bader charges", "method": {"name": "r²SCAN, with Bader's analysis of the density", "program": "our DFT code", "known_error": "In our tests on over 100 crystals, our DFT code's and VASP's mean charges of an element differed by 0.01 e in the median, and by about 0.3 e at most, in perchlorates, where our DFT code's match a calculation with all the electrons."}, "notes": ["A Bader charge is not an oxidation state: in a salt it's usually smaller, and in an alloy it also counts how the atoms share the space.", "Our own script averages the atoms' charges, and gives any maximum of the density on a bond between two like atoms of a non-metal or metalloid to those atoms.", "Electrons between the atoms, as in an electride, count as an atom's unless the density has a maximum there."], "values": {"mean_charges_e": {"Y": 1.76, "Pd": -0.93, "Ga": 0.09}, "mean_basin_volumes_Å3": {"Y": 15.3, "Pd": 21.4, "Ga": 14.7}}, "structure": {"cell": {"a": 7.377, "b": 7.095, "c": 5.565}, "sites": [["Y", "4c", 0.0303, 0.25, 0.1434], ["Pd", "8d", 0.181, 0.0522, 0.5908], ["Ga", "4c", 0.3827, 0.25, 0.8582]], "relaxed_in": "r²SCAN", "starting_structure": "a calculated one from the Materials Project"}, "ground_state": {"method": "r²SCAN", "program": "our DFT code", "energy_above_hull_meV_per_atom": 0, "magnetic_order": "none"}, "run_times": {"this_property": ["Our DFT code, r²SCAN single point with Bader charges (16 atoms, 300 k-points): 16 s on 16 vCPUs (AMD EPYC)."]}}